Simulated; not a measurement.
{"material": "amorphous Al₄₆Ba₃₈Hf₁₆ oxide", "nominal_atomic_percent": {"Al": 19.25, "Ba": 15.9, "Hf": 6.69, "O": 58.16}, "how_its_cells_were_made": "The learned potential PET-MAD-S 1.6 cooled 6 melts of about 104 atoms (starting temperature 3600 to 4300 K) at 79 to 94 K/ps, with its pressure corrected to DFT's, to 45% of their starting temperature, and then to 300 K in a few ps. VASP, in r²SCAN+rVV10 without spin, then relaxed each glass's atoms and volume at 0 K. Springs kept the hot anions from pairing. So fast a quench leaves more disorder than a real glass has, and the composition may really crystallise or unmix.", "cell": "Number 3 of 6. One cell's values scatter about the glass's.", "atoms_in_the_cell": {"Al": 20, "Ba": 16, "Hf": 7, "O": 60}, "structure": {"method": "A learned potential's quench, last relaxed in r²SCAN+rVV10 by our DFT code.", "cubic_cell_side_angstrom": 11.743, "positions_angstrom": {"Al": [[1.98, 10.47, 7.73], [6.48, 2.74, 1.82], [11.63, 8.49, 6.9], [11.67, 4.05, 3.96], [2.72, 2.97, 4.82], [0.24, 0.89, 9.1], [1.42, 0.52, 6.01], [10.25, 10.55, 8.7], [9.27, 3.18, 3.05], [5.42, 10.95, 11.36], [11.7, 7.16, 3.97], [9.19, 6.25, 2.93], [4.35, 2.4, 11.6], [4.69, 5.2, 6.25], [4.26, 0.27, 9.22], [6.92, 4.39, 4.23], [0.54, 1.28, 3.14], [10.6, 8.19, 1.23], [0.48, 3.3, 6.97], [1.3, 7.42, 0.88]], "Ba": [[7.82, 8.73, 11.51], [6.1, 7.89, 4.4], [7.97, 4.9, 11.63], [5.28, 0.35, 5.84], [9.47, 1.52, 6.01], [0.85, 3.14, 0.18], [9.6, 0.43, 0.44], [10.11, 10.08, 4.1], [0.35, 6.26, 9.74], [6.48, 3.38, 8.29], [9.29, 5.58, 6.33], [1.61, 10.99, 11.72], [2.44, 9.54, 3.89], [4.6, 8.44, 8.64], [3.48, 5.14, 2.5], [1.98, 6.34, 6.51]], "Hf": [[2.93, 3.02, 8.58], [7.74, 0.19, 9.07], [4.35, 5.57, 10.59], [9.8, 2.78, 9.32], [4.49, 8.43, 1.17], [3.85, 0.74, 2.56], [6.46, 10.89, 2.44]], "O": [[1.86, 1.61, 9.58], [4.76, 6.53, 0.53], [0.26, 0.39, 4.72], [4.82, 10.86, 3.68], [6.13, 5.71, 9.83], [3.83, 1.76, 4.31], [3.17, 6.66, 9.56], [11.08, 1.71, 10.48], [0.08, 1.07, 1.45], [4.55, 6.95, 6.32], [7.65, 5.9, 3.64], [7.23, 0.85, 7.33], [1.74, 5.77, 0.56], [9.31, 6.93, 1.32], [5.84, 11.16, 9.44], [11.62, 10.93, 9.76], [5.93, 1.16, 2.27], [3.33, 2.23, 1.24], [11.29, 3.94, 5.7], [4.43, 0.78, 10.9], [11.34, 2.27, 7.98], [0.79, 0.03, 7.56], [10.16, 4.74, 2.99], [7.03, 11.14, 0.39], [2.01, 0.09, 2.8], [8.06, 1.93, 10.05], [8.23, 3.25, 4.45], [6.35, 8.9, 2.02], [9.68, 0.48, 8.41], [6.31, 4.75, 5.83], [8.71, 10.15, 9.55], [9.88, 9.73, 1.48], [1.4, 4.28, 8.08], [0.78, 5.64, 4.05], [3.17, 10.68, 8.98], [1.41, 2.98, 3.59], [0.44, 8.34, 5.18], [9.96, 7.3, 4.1], [3.63, 3.59, 10.44], [0.27, 7.85, 2.37], [7.77, 10.92, 3.89], [5.85, 3.91, 2.96], [11.67, 7.95, 11.6], [4.06, 7.68, 3.04], [10.12, 4.43, 10.34], [3.45, 4.52, 5.13], [10.74, 2.36, 3.49], [8.91, 3.54, 7.69], [8.27, 2.85, 1.65], [1.88, 2.29, 6.3], [5.83, 3.24, 0.25], [2.71, 11.04, 6.14], [10.42, 9.7, 7.17], [4.4, 10.82, 1.16], [4.18, 4.4, 7.74], [1.47, 8.82, 7.65], [2.5, 8.69, 0.91], [11.19, 6.88, 7.41], [4.3, 1.59, 8.09], [5.26, 9.15, 11.09]]}}, "density": {"method": "The volume that VASP's r²SCAN+rVV10 gave after the learned potential's quench.", "known_error": "It was 4% from the measured density (root mean square) in 45 oxide glasses and dense films.", "g_per_cm3": 5.07}, "thermal_conductivity": {"method": "Calculated by the harmonic theory of Allen and Feldman, in r²SCAN+rVV10 without spin, by our plane-wave PAW DFT code. That relaxed the cell's atoms again at its volume, to 0.003 eV/Å, and found its force constants by perturbation theory, at 500 eV and Γ. They were interpolated to 4×4×4 wavevectors, with the long-ranged forces of the Born charges. A mode's diffusivity sums its couplings to the others by the heat flux, and we gave that sum's delta function a Gaussian's standard deviation of 1.1 meV, which is four spacings of the lower half of the modes. The modes have Bose–Einstein statistics, and the structure is frozen at every temperature. Anharmonicity, the long free paths of sound waves, any electrons' heat and a film's interfaces are left out.", "known_error": "It usually reads low, and it failed its check on films. For about 55 bulk oxide glasses at room temperature, it gave a median 0.8 of the measured value, and 0.65 to 1.1 for eight in ten. About a quarter of those were measured as diffusivities, which we multiplied by our own heat capacities. For 19 oxide and nitride films the median was 0.8 too, but that range was 0.5 to 1.6, and it predicted the changes between one laboratory's films no better than assuming none. In–Zn and In–Ga–Zn oxides read 0.45 to 0.75, and no oxide of Hf or Zr could be checked. Other temperatures are nearly unchecked, and the cold values can be much lower still, as Si₃N₄'s was at 100 K.", "at_300_k_w_per_m_k": 0.557, "along_x_y_and_z_at_300_k_w_per_m_k": [0.63, 0.531, 0.51], "by_temperature_w_per_m_k": {"100 K": 0.302, "150 K": 0.399, "200 K": 0.47, "250 K": 0.52, "300 K": 0.557, "400 K": 0.604, "500 K": 0.631, "600 K": 0.648}}, "dielectric_response": {"method": "Perturbation theory in r²SCAN+rVV10 by our DFT code, on a shifted 2×2×2 mesh, with the ions' part from the harmonic modes at Γ. One soft mode can dominate that part in a cell.", "known_error": "These weren't themselves checked against measurements. In 356 oxide cells both constants were a median 2% above those of a method in VASP, whose static constant erred by about 25% against measured oxides. That one was 1.6 to 1.8 times too high for five of nine films with much La or Zr, and only 0.4 to 0.6 of the four highest measured constants, those of Nb₂O₅, SrTa₂O₆, LaLuO₃ and a bismuth borate.", "electronic_dielectric_constant": 3.15, "static_dielectric_constant": 12.1, "mean_born_charges_e": {"Al": 2.59, "Ba": 2.66, "Hf": 4.18, "O": -2.06}}, "run_times": ["r²SCAN+rVV10 relaxation, perturbation theory with a field and Allen–Feldman sums in our DFT code (103 atoms): 983 s on 16 vCPUs (Intel Xeon)."]}